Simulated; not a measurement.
{"formula": "GdCrCl6", "space_group": "C2", "property": "Mössbauer parameters", "of": {"nucleus": "155Gd"}, "method": {"name": "r²SCAN+rVV10", "program": "dft", "known_error": "In our tests its isomer shifts missed 17 measured ones by 0.02 mm/s on average, of a range of 0.7."}, "notes": ["The parameters are for atoms at rest. Velocities are for the γ ray of 86.5 keV. They are calculated without the U, on the structure and in the magnetic order that r²SCAN+U+rVV10 gave. The coupling is eQVzz, for the ground level's tabulated quadrupole moment Q of +1270 mb (Stone, IAEA, INDC(NDS)-0833, 2021).", "The isomer shift is against a source in SmPd₃, from the density at the nucleus by a straight line that is fitted to the measured shifts of 17 sites. Thirteen of those sites are in closely related silicides, and none is in an oxide. In our tests on three metals, Vzz was 0.4 to 1.6 times the measured one.", "Spin–orbit coupling is left out, which can move the gradients at and beside Gd. In our tests it moved some heavy elements' by next to nothing, and Bi's in Bi₂Se₃ by over half.", "The gradients are those of the magnetic state, whose order, uneven filling of the orbitals or slight distortion can give a site a gradient or an asymmetry that the structure's symmetry forbids.", "The remaining notes are on the crystal's structure and ground state.", "In our tests on five chlorides and bromides, the gap in r²SCAN with a U was up to 1.5 eV too narrow.", "r²SCAN+U+rVV10 can choose the wrong magnetic order, or give one to a crystal that really has none."], "caution": "The crystal's structure or ground state is in some doubt; see the notes after the results.", "structure": {"cell": {"a": 6.455, "b": 11.175, "c": 6.194, "beta": 110.43}, "sites": [["Gd", "2a", 0, 0, 0], ["Cr", "2a", 0, 0.6679, 0], ["Cl", "4c", 0.2203, 0.6685, 0.7661], ["Cl", "4c", 0.2259, 0.8159, 0.2442], ["Cl", "4c", 0.2284, 0.519, 0.241]], "relaxed_in": "r²SCAN+U+rVV10 (U = 1 eV on Cr)", "starting_structure": "a calculated one from the Open Quantum Materials Database"}, "values": {"sites": {"Gd": {"isomer_shift_mm_per_s": 0.51, "quadrupole_coupling_mm_per_s": 3.8, "Vzz_1e21_V_per_m2": 8.64, "asymmetry": 0.33, "Vzz_axis": "at 61° to its shortest bond (to Cl)"}}}, "ground_state": {"method": "r²SCAN+U+rVV10", "program": "dft", "energy_above_hull_meV_per_atom": 52, "magnetic_order": "ferrimagnetic", "kind_of_order_is_decided_in_this_method": false}, "notes_on_the_results": {"notes": ["No hyperfine field is given, since in our tests at Eu and Gd its contact part was 3 to 8 times the whole measured field.", "The remaining notes are on the crystal's structure and ground state.", "The magnetic order is undecided, since the lowest states are too close to rank with confidence.", "The gap depends on the order: in r²SCAN+U+rVV10 and on the same k-points, another state, with opposed spins and no net moment, has a gap that is 0.25 eV wider."]}, "run_times": {"this_property": ["r²SCAN+rVV10 single point (8 atoms, 40 k-points, spin-polarised): 30 s on 4 vCPUs (Intel Xeon).", "r²SCAN+rVV10 single point (8 atoms, 192 k-points, spin-polarised): 16 s on 16 vCPUs (Intel Xeon).", "r²SCAN+rVV10 single point with electric field gradients (8 atoms, 192 k-points, spin-polarised): 46 s on 16 vCPUs (Intel Xeon).", "Together these used 19 vCPU-minutes."]}}